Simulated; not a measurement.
{"formula": "TiV2B4", "space_group": "Immm", "property": "electric field gradients and quadrupole couplings", "method": {"name": "r²SCAN", "program": "dft", "known_error": "In our tests on 74 crystals, 83 quadrupole couplings of various elements lay typically 10% from the measured ones, and within 25% four times in five, though small ones can be far off."}, "notes": ["The gradients are for atoms at rest. Vzz is the tensor's principal value of largest size. A coupling is the size of eQVzz/h, for the isotope's tabulated quadrupole moment Q (Stone, IAEA, INDC(NDS)-0833, 2021). A site's number counts its element's sites in the structure's order."], "caution": "Some of these results are doubtful; see the notes after them.", "values": {"sites": {"Ti": {"Vzz_1e21_V_per_m2": 1.03, "asymmetry": 0.56, "isotope": "49Ti", "quadrupole_coupling_size_MHz": 6.15, "highest_NQR_line_MHz": 1.28}, "V": {"Vzz_1e21_V_per_m2": 1.97, "asymmetry": 0.94, "isotope": "51V", "quadrupole_coupling_size_MHz": 2.48, "highest_NQR_line_MHz": 0.481}, "B1": {"Vzz_1e21_V_per_m2": 0.05, "asymmetry": 0.51, "Vzz_axis": "along a", "isotope": "11B", "quadrupole_coupling_size_MHz": 0.052, "highest_NQR_line_MHz": 0.027}, "B2": {"Vzz_1e21_V_per_m2": 0.08, "asymmetry": 0.63, "Vzz_axis": "along b", "isotope": "11B", "quadrupole_coupling_size_MHz": 0.075, "highest_NQR_line_MHz": 0.04}}}, "structure": {"cell": {"a": 2.99, "b": 3.097, "c": 13.251}, "sites": [["Ti", "2a", 0, 0, 0], ["V", "4j", 0.5, 0, 0.1882], ["B", "4i", 0, 0, 0.4335], ["B", "4j", 0.5, 0, 0.3623]], "relaxed_in": "r²SCAN", "starting_structure": "a calculated one from the Alexandria database"}, "ground_state": {"method": "r²SCAN", "program": "dft", "energy_above_hull_meV_per_atom": 22, "magnetic_order": "none"}, "notes_on_the_results": {"notes": ["By Löwdin's projections, B1's p orbital along the axis of Vzz holds 0.86 electrons, and the two across it 0.91 each on average; B2's p orbital along the axis of Vzz holds 0.94 electrons, and the two across it 0.90 each on average. These counts move charge from anions to cations, so they compare only between sites with like neighbours, and to about 0.03 electron. In our tests an imbalance of under 0.2 electron followed the gradient poorly.", "At Ti and V, a coarser mesh of k-points may change the gradient by up to a quarter, or by 0.04 × 10²¹ V/m² where it is small.", "Where the asymmetry is near 1, Vzz's sign and axis say little."]}, "run_times": {"this_property": ["r²SCAN single point with electric field gradients, 2 runs (7 atoms): 8 s (3,087 k-points) and 15 s (6,561 k-points) on 16 vCPUs (AMD EPYC).", "r²SCAN single point (7 atoms, 1,600 k-points): 16 s on 4 vCPUs (AMD EPYC).", "Together these used 7.2 vCPU-minutes."]}}